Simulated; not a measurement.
{"formula": "CePuH2Br4", "space_group": "P-6m2", "property": "Bader charges", "method": {"name": "r²SCAN+rVV10, with Bader's analysis of the density", "program": "our DFT code", "known_error": "In our tests on over 100 crystals, our DFT code's and VASP's mean charges of an element differed by 0.01 e in the median, and by about 0.3 e at most, in perchlorates, where our DFT code's match a calculation with all the electrons."}, "notes": ["A Bader charge is not an oxidation state: in a salt it's usually smaller, and in an alloy it also counts how the atoms share the space.", "Our own script averages the atoms' charges, and gives any maximum of the density on a bond between two like atoms of a non-metal or metalloid to those atoms.", "The values leave out spin–orbit coupling.", "The remaining notes are on the crystal's structure and ground state.", "r²SCAN leaves the 4f electron of trivalent Ce at the Fermi level, which can make an insulator a metal. A partly filled 4f shell has several states in r²SCAN, and a calculation can end in one that is up to 0.1 eV per atom above the lowest.", "A partly filled 5f shell has several states in r²SCAN, and a calculation can end in one that is up to 0.1 eV per atom above the lowest, with another gap and another ranking of the magnetic orders.", "r²SCAN puts the filled 5f levels of plutonium too high and the empty ones too low, so the real gap may be much wider than r²SCAN's, as it was by 1.5 to 2 eV in our tests of three dioxides. Spin–orbit coupling, which is left out, splits the 5f bands of plutonium, and may change the band gap markedly.", "r²SCAN+rVV10 can choose the wrong magnetic order, or give one to a crystal that really has none."], "caution": "The crystal's structure or ground state is in some doubt; see the notes after the results.", "values": {"mean_charges_e": {"Ce": 1.87, "Pu": 1.84, "H": -0.58, "Br": -0.64}, "mean_basin_volumes_Å3": {"Ce": 19.0, "Pu": 19.6, "H": 7.7, "Br": 34.4}}, "structure": {"cell": {"a": 3.985, "c": 13.956}, "sites": [["Ce", "1a", 0, 0, 0], ["Pu", "1b", 0, 0, 0.5], ["H", "1c", "1/3", "2/3", 0], ["H", "1f", "2/3", "1/3", 0.5], ["Br", "2h", "1/3", "2/3", 0.3624], ["Br", "2i", "2/3", "1/3", 0.1404]], "relaxed_in": "r²SCAN+rVV10", "starting_structure": "a calculated one from the Open Quantum Materials Database"}, "ground_state": {"method": "r²SCAN+rVV10", "program": "our DFT code", "energy_above_hull_meV_per_atom": 2, "magnetic_order": "ferromagnetic", "kind_of_order_is_decided_in_this_method": false}, "notes_on_the_results": {"notes": ["The remaining notes are on the crystal's structure and ground state.", "The ground state's moments on plutonium are the spins alone, without the orbital moments that spin–orbit coupling brings. The real moments on plutonium, and their order, may be quite different, or they may vanish.", "The magnetic order is undecided, since an order that lay near or below parallel spins in rougher runs has no final run on this structure.", "A distortion to a lower symmetry strains the crystal by up to 0.3% and shifts atoms by up to 0.02 Å, which is averaged out in the structure that is given."]}, "run_times": {"this_property": ["Our DFT code, r²SCAN+rVV10 single point with Bader charges (16 atoms, 392 k-points, spin-polarised): 27 min on 16 vCPUs (Intel Xeon)."]}}